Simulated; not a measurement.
{"formula": "Ba2MgAg3Sn4", "space_group": "P-4m2", "property": "relaxed structure and formation energy", "method": {"name": "r²SCAN", "program": "dft", "known_error": "On alloys and other crystals with few anions or none in our tests, it missed measured formation enthalpies by 0.05 eV per atom and volumes by 1.5% on average. Its competing phases and elements may have used any of our builds. Put on one zero, their energies agreed within 0.13 meV per atom in nine of ten, but about one magnetic run in fifty ended in another state."}, "notes": ["A learned potential took the relaxation's first steps, and DFT finished it. No distortion of lower symmetry was looked for, except any that an order of spins or orbitals brings, so the crystal may be unstable against one.", "The values with spin–orbit coupling rest on a further run, with no atom moved. All the others leave it out.", "The hull is built from a list of measured and predicted phases of these elements, in the same method. Most of those were relaxed by a learned potential and then loosely by DFT, which in a few left the potential's cell as it was.", "In our tests the cohesive energies of 22 transition metals missed by 0.4 eV per atom on average, and a compound carries its elements' errors in proportion.", "The states at the Fermi level are averaged over about 0.1 eV.", "A label such as Ag1 counts that element's sites, in the structure's order.", "The formation energy is relative to bcc Ba, hcp Mg, fcc Ag and grey Sn.", "Our list of phases has no other structure of this formula, so none was compared.", "r²SCAN puts grey tin, the reference for Sn, about 0.1 eV per atom too far below white tin, the metal (against the real difference in Mehl et al., arXiv:2010.07168). So a metal's formation energy can be about 0.1 eV too high for each Sn atom, as our fit to measured intermetallics also finds, with a wide scatter. That changes its energy above the hull only where elemental Sn is a competing phase."], "values": {"formation_energy_eV_per_atom": -0.452, "energy_above_hull_meV_per_atom": 21, "cohesive_energy_eV_per_atom": 3.2, "band_gap_eV": 0.0, "states_at_fermi_level_per_eV_per_atom": 0.41, "unenhanced_sommerfeld_coefficient_mJ_per_K2_per_mol_of_atoms": 0.96, "density_g_per_cm3": 6.67, "volume_Å3_per_atom": 27.32, "magnetic_order": "none", "formation_energy_with_spin_orbit_eV_per_atom": -0.454, "band_gap_with_spin_orbit_eV": 0.0, "states_at_fermi_level_with_spin_orbit_per_eV_per_atom": 0.41, "dimensions_of_bonding": 3, "is_polar": false, "nearest_neighbours_Å": {"Ag–Sn": 2.78, "Mg–Sn": 2.88, "Ba–Ag": 3.63}, "neighbours": {"Ba": "6 Ag (4 at 3.63 and 2 at 3.86 Å), 8 Sn (4 at 3.64 and 4 at 3.83 Å) and 2 Mg at 3.86 Å", "Mg": "4 Sn at 2.88 Å, 4 Ag at 3.36 Å and 4 Ba at 3.86 Å", "Ag1": "4 Sn at 2.88 Å, 4 Mg at 3.36 Å and 4 Ba at 3.86 Å", "Ag2": "5 Sn (1 at 2.78 and 4 at 2.88 Å) and 4 Ba at 3.63 Å", "Sn1 and Sn2": "4 Ag at 2.88 Å, 4 Sn at 3.36 Å and 4 Ba at 3.83 Å [distorted cuboctahedron]", "Sn3": "3 Ag (1 at 2.78 and 2 at 2.88 Å), 2 Mg at 2.88 Å and 4 Ba at 3.64 Å"}, "lowest_mixture_of_other_formulas": [{"formula": "BaAg2Sn2", "space_group": "I4/mmm", "share_of_atoms": 0.5, "formation_energy_eV_per_atom": -0.432, "structure_is_from": "the Materials Project"}, {"formula": "BaMgAgSn2", "space_group": "I-4m2", "share_of_atoms": 0.5, "formation_energy_eV_per_atom": -0.515, "structure_is_from": "Alexandria"}], "energy_above_that_mixture_meV_per_atom": 21}, "structure": {"cell": {"a": 4.754, "c": 12.085}, "sites": [["Ba", "2g", 0, 0.5, 0.2516], ["Mg", "1a", 0, 0, 0], ["Ag", "1b", 0.5, 0.5, 0], ["Ag", "2g", 0, 0.5, 0.6348], ["Sn", "1c", 0.5, 0.5, 0.5], ["Sn", "1d", 0, 0, 0.5], ["Sn", "2g", 0, 0.5, 0.865]], "relaxed_in": "r²SCAN", "before_relaxation": {"source": "a calculated one from the Alexandria database", "space_group": "P-4m2", "cell": {"a": 4.804, "c": 12.077}, "sites": [["Ba", "2g", 0, 0.5, 0.2503], ["Mg", "1a", 0, 0, 0], ["Ag", "1b", 0.5, 0.5, 0], ["Ag", "2g", 0, 0.5, 0.634], ["Sn", "1c", 0.5, 0.5, 0.5], ["Sn", "1d", 0, 0, 0.5], ["Sn", "2g", 0, 0.5, 0.8652]]}}, "notes_on_the_results": {"notes": ["No lower state came from starting with parallel spins."]}, "run_times": {"relaxation_and_ground_state": ["The learned potential PET-MAD, first guess at the structure, which DFT may not use (10 atoms): 17 s on 4 vCPUs (AMD EPYC).", "r²SCAN single point, 5 runs (10 atoms): from 13 s (128 k-points, light settings) to 45 s (324 k-points) on 4 vCPUs (Intel Xeon), summing to 2.4 min.", "r²SCAN relaxation (10 atoms, 128 k-points, 5 steps): 38 s on 4 vCPUs (Intel Xeon).", "r²SCAN single point with band energies (10 atoms, 192 k-points, bands at 104 k-points): 12 s on 16 vCPUs (AMD EPYC).", "r²SCAN single point with density of states (10 atoms, 72 k-points, 576-point k-mesh for the density of states): 39 s on 4 vCPUs (Intel Xeon).", "r²SCAN+SOC single point with density of states (10 atoms, 72 k-points, 576-point k-mesh for the density of states): 19 s on 16 vCPUs (AMD EPYC).", "Together these used 24 vCPU-minutes."]}}